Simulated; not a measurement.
{"formula": "K2Ag2ThS4", "space_group": "C2/m", "property": "Bader charges", "method": {"name": "r²SCAN+rVV10, with Bader's analysis of the density", "program": "our DFT code", "known_error": "In our tests on over 100 crystals, our DFT code's and VASP's mean charges of an element differed by 0.01 e in the median, and by about 0.3 e at most, in perchlorates, where our DFT code's match a calculation with all the electrons."}, "notes": ["Sites are numbered by element in the order of the structure's list, and are given only where an element's atoms differ by 0.05 e or more.", "A Bader charge is not an oxidation state: in a salt it's usually smaller, and in an alloy it also counts how the atoms share the space.", "Our own script averages the atoms' charges, and gives any maximum of the density on a bond between two like atoms of a non-metal or metalloid to those atoms.", "The values leave out spin–orbit coupling.", "The remaining notes are on the crystal's structure and ground state.", "r²SCAN+rVV10 puts Cu's and Ag's filled d levels too high, so such a compound's gap is typically 0.6 to 1.1 eV too narrow, and can close."], "values": {"mean_charges_e": {"K": 0.82, "Ag": 0.28, "Th": 2.32, "S": -1.13}, "charges_of_unlike_sites_e": {"S1": -1.06, "S2": -1.2}, "mean_basin_volumes_Å3": {"K": 21.2, "Ag": 19.2, "Th": 20.5, "S": 30.2}}, "structure": {"cell": {"a": 14.988, "b": 4.145, "c": 7.647, "beta": 110.86}, "sites": [["K", "4i", 0.1367, 0, 0.5679], ["Ag", "4i", 0.318, 0, 0.0137], ["Th", "2a", 0, 0, 0], ["S", "4i", 0.1972, 0, 0.201], ["S", "4i", 0.489, 0, 0.2426]], "relaxed_in": "r²SCAN+rVV10", "starting_structure": "a calculated one, made by putting other elements into a structure from the Materials Project or the Crystallography Open Database and relaxing it with the learned potential PET-OMat"}, "ground_state": {"method": "r²SCAN+rVV10", "program": "our DFT code", "energy_above_hull_meV_per_atom": 0, "magnetic_order": "none"}, "run_times": {"this_property": ["Our DFT code, r²SCAN+rVV10 single point with Bader charges (9 atoms, 200 k-points): 13 s on 16 vCPUs (Intel Xeon)."]}}